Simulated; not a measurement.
{"material": "amorphous SiO₂/largely crystalline HfO₂ with an oxide layer of 50% Pr and 50% Ti, at 3.6×10¹⁴ cations/cm²", "family": "thinner and thicker dipole layers between amorphous silica and largely crystalline hafnia", "design": {"dopant": "Pr", "codopant": "Ti", "share": 50, "cations": 4}, "added_cations_1e14_per_cm2": {"Pr": 1.81, "Ti": 1.81}, "method": "Learned potentials made this structure. NEP89 quenched the two films, and PET-MAD relaxed them, and then, with every mass set to 25 u, melted the middle of the stack at 5000 K, held it at 3200 K for 4.5 ps, cooled it to 1400 K in 9 ps and then to 100 K, and relaxed it. r²SCAN in our DFT code at 500 eV (PAW, Γ point, dipole correction) then relaxed it for up to 12 steps, towards 0.12 eV/Å. Atoms tagged 0 stayed where the potentials put them, and those tagged 2 moved as one body. The undoped stacks' and crystalline oxides' values were calculated beforehand in our DFT code, with the same PAW files. A threshold shift is the vacuum step of a blank, which is the same stack with a layer of HfO₂, less this stack's. The learned potential is poor for open 4f shells, so it melted La in place of Pr, and only the DFT relaxation tells the two apart. There Pr is trivalent, with its 4f electrons held in the core, so their levels are left out of the gap. The blank's layer has as many cations as this one. What HSE06 adds to the blank is taken from a blank with eight. No cell was tested for whether bonds still join the silica to the hafnia.", "check_against_measurements": "At this dose the method failed its check. With La, Al and Y, mean shifts from the blank were 0.165 V off, where predicting no shift gives 0.166, though the three came out in the measured order. From the stack with no layer, which wasn't the check's zero, they were 0.05 V off. The measured values were interpolated or scaled from other doses, and the other elements and quantities are unchecked at this one. No measured shift was compared for Pr. Measured with Ti alone, in other stacks: about +0.25 V for 1 nm of its oxide (Maeng et al., Applied Physics Letters 96, 082905, 2010).", "limits": "There is no silicon channel, gate metal or fixed charge, and the layer was put at the interface by hand. The potentials have no explicit long-range electrostatics. PET-MAD's energies favour large dipoles more than r²SCAN's do, so it probably exaggerates differences between layers. The slab's free faces can set its gap. The melt's height is fixed by an assumed volume for each oxide, which the added thickness mostly repeats.", "note": "This is one small glass. Its step scatters from glass to glass by 0.6 to 1.2 V, depending on the layer, so only the mean of many is a prediction. A state's shares are as our DFT code divides it among the atoms, and another division would give other shares.", "caution": "Some of these results are doubtful; see the notes after them.", "zero_of_the_shifts": "The blank only adds HfO₂ to HfO₂, which should shift nothing, yet its vacuum step lies 0.21 ± 0.05 V from that of the stack with no layer, for an unknown cause. So the zero of these shifts is unsure by about that much, and those from the blank were mostly more negative than the measured ones.", "threshold_shift_of_all_cells_V": {"mean": -0.266, "standard_error": 0.067, "cells": 128, "mean_from_the_stack_with_no_layer": -0.053}, "r2SCAN": {"vacuum_step_hafnia_less_silica_eV": -1.866, "slab_gap_eV": 3.432, "highest_filled_state_shares": {"O": 0.95, "Si": 0.01, "Hf": 0.04, "Ti": 0.0, "Pr": 0.0}, "lowest_empty_state_shares": {"O": 0.19, "Si": 0.0, "Hf": 0.03, "Ti": 0.77, "Pr": 0.0}, "threshold_shift_V": -0.609, "largest_force_left_eV_per_angstrom": 0.115, "dopants": {"Pr": {"effective_coordination_number": 4.27, "oxygen_bond_angstrom": 2.313, "share_of_its_oxygens_on_Si": 0.7, "share_of_its_oxygens_on_Hf": 0.3}, "Ti": {"effective_coordination_number": 4.66, "oxygen_bond_angstrom": 1.906, "share_of_its_oxygens_on_Si": 0.3, "share_of_its_oxygens_on_Hf": 0.6}}, "Si_O_Si_bridges": 43, "oxygens_on_one_Si": 10, "O_O_bonds": 0}, "structure_from_the_learned_potentials": {"cell_angstrom": [10.5, 10.5, 28.0], "elements": "O O O O O O Si Si Si O O O Si O Si Si Si Si O O O O O Si O O O Si O O Si O O O Si O O O Si O O Si O O O O O Si Si O Si O O O O O Si O O Si O Si O Si Si Si O O Si O O O O Hf Hf O Hf Hf O O Hf O O O Hf O O O O O O O Hf O Hf O O O O O Hf Hf O O O Hf Hf Hf O Hf O Hf O O O Hf O Hf O O O O O Hf O O O O O Hf O O Hf O Hf O O O Hf O O Hf Hf O O Ti O Ti O Pr O O O Pr O", "tags": "11001100000011010001100001110101101101101100000100001011100001010101011112222112122221212122212121222122211211112112121221211112221211111111221211111111111", "positions_angstrom": [[6.071, 5.467, 15.31], [2.903, 5.546, 10.6], [2.245, 6.961, 6.043], [9.739, 0.756, 5.257], [1.632, 0.981, 11.139], [5.893, 10.426, 10.826], [4.377, 3.445, 6.825], [8.325, 4.834, 6.605], [2.793, 5.748, 6.972], [3.972, 4.904, 6.192], [1.731, 2.239, 8.895], [9.006, 8.667, 5.584], [7.566, 2.758, 12.74], [4.585, 9.0, 12.788], [6.05, 4.673, 8.833], [9.416, 0.627, 13.598], [5.438, 9.182, 6.661], [8.047, 7.608, 6.382], [8.058, 1.578, 7.028], [6.099, 2.794, 12.054], [3.867, 7.937, 10.506], [2.16, 9.079, 7.794], [0.265, 2.458, 6.833], [9.608, 6.411, 8.616], [4.755, 3.789, 8.385], [7.17, 4.168, 9.877], [3.264, 6.888, 12.831], [0.874, 10.076, 11.392], [3.973, 8.956, 5.986], [7.337, 5.88, 11.982], [6.451, 1.424, 6.905], [8.646, 3.668, 11.886], [3.623, 2.652, 10.933], [10.213, 9.863, 7.464], [7.344, 4.442, 15.501], [1.46, 4.862, 12.742], [1.187, 9.284, 5.386], [5.435, 5.975, 9.616], [4.502, 3.021, 12.241], [9.506, 5.06, 7.718], [9.262, 5.859, 10.133], [2.825, 5.41, 12.214], [5.422, 9.258, 8.304], [1.712, 4.614, 7.444], [3.032, 2.526, 6.711], [6.487, 8.022, 6.255], [5.645, 2.652, 6.193], [3.903, 6.5, 9.751], [9.346, 2.083, 6.167], [3.34, 6.514, 8.284], [2.411, 8.58, 6.258], [6.914, 4.845, 7.452], [7.918, 1.145, 12.879], [8.411, 7.38, 7.99], [0.474, 9.465, 9.936], [9.116, 10.46, 15.021], [2.685, 1.61, 10.077], [0.404, 7.352, 8.387], [8.251, 6.157, 5.668], [1.647, 2.975, 7.466], [6.047, 0.08, 6.102], [3.362, 8.323, 12.013], [5.942, 1.275, 8.438], [8.127, 4.958, 10.939], [10.173, 9.781, 5.843], [5.269, 0.067, 9.336], [8.738, 3.546, 5.684], [3.679, 0.48, 9.48], [0.667, 8.96, 8.408], [4.238, 4.609, 12.589], [1.948, 9.05, 12.059], [7.508, 3.435, 14.226], [2.163, 4.091, 15.416], [2.084, 4.387, 21.211], [9.081, 4.381, 21.217], [0.332, 0.245, 20.919], [0.338, 6.97, 22.312], [7.338, 7.91, 18.616], [5.639, 9.332, 19.024], [7.335, 5.496, 20.932], [9.035, 0.052, 17.068], [7.335, 0.247, 20.926], [5.587, 5.826, 22.743], [0.317, 2.967, 20.728], [3.834, 1.717, 22.312], [7.184, 8.757, 12.928], [2.082, 0.577, 22.729], [5.826, 10.487, 14.61], [5.581, 3.015, 22.696], [2.094, 9.072, 19.007], [2.092, 8.27, 22.675], [3.851, 8.219, 20.724], [0.328, 1.718, 22.311], [0.177, 4.009, 17.134], [3.842, 6.972, 22.312], [9.168, 6.847, 18.962], [9.088, 8.268, 22.689], [7.448, 6.133, 17.518], [2.088, 5.83, 22.735], [2.076, 3.017, 22.678], [5.588, 9.632, 21.208], [0.243, 8.115, 18.614], [9.084, 0.572, 22.737], [3.837, 0.247, 20.917], [5.592, 8.268, 22.687], [7.252, 2.528, 18.6], [5.741, 10.381, 16.536], [5.587, 4.381, 21.22], [0.603, 6.443, 17.488], [4.015, 2.54, 18.67], [5.55, 6.869, 18.847], [3.439, 2.496, 15.373], [5.579, 0.572, 22.735], [0.205, 1.246, 17.059], [3.543, 6.478, 17.441], [7.331, 1.718, 22.319], [2.212, 1.494, 18.545], [9.083, 9.631, 21.21], [0.366, 9.249, 16.977], [9.09, 5.825, 22.741], [3.842, 2.968, 20.731], [7.324, 9.018, 16.93], [3.839, 5.494, 20.927], [1.954, 0.052, 17.093], [9.02, 1.565, 18.804], [5.629, 1.548, 19.118], [5.587, 4.121, 19.085], [9.075, 3.015, 22.695], [7.33, 2.965, 20.734], [2.086, 9.636, 21.204], [9.083, 9.363, 18.946], [0.334, 5.493, 20.926], [4.0, 8.206, 18.587], [4.455, 1.498, 16.816], [0.267, 2.594, 18.572], [8.997, 4.141, 19.002], [2.079, 4.089, 19.03], [7.288, 1.118, 17.024], [2.093, 5.021, 17.247], [3.835, 9.421, 16.971], [0.332, 8.218, 20.726], [7.34, 6.972, 22.318], [5.482, 5.372, 17.496], [7.341, 8.216, 20.729], [4.083, 2.213, 13.552], [9.269, 5.445, 17.692], [10.143, 10.22, 12.43], [6.179, 10.114, 12.756], [3.957, 3.906, 17.09], [5.933, 6.86, 13.3], [8.814, 5.116, 15.682], [6.895, 3.706, 16.887], [10.2, 2.01, 13.744], [0.072, 4.028, 14.338], [2.236, 1.006, 15.408]]}, "structure_after_r2SCAN": {"cell_angstrom": [10.5, 10.5, 28.0], "elements": "O O O O O O Si Si Si O O O Si O Si Si Si Si O O O O O Si O O O Si O O Si O O O Si O O O Si O O Si O O O O O Si Si O Si O O O O O Si O O Si O Si O Si Si Si O O Si O O O O Hf Hf O Hf Hf O O Hf O O O Hf O O O O O O O Hf O Hf O O O O O Hf Hf O O O Hf Hf Hf O Hf O Hf O O O Hf O Hf O O O O O Hf O O O O O Hf O O Hf O Hf O O O Hf O O Hf Hf O O Ti O Ti O Pr O O O Pr O", "tags": "11001100000011010001100001110101101101101100000100001011100001010101011112222112122221212122212121222122211211112112121221211112221211111111221211111111111", "positions_angstrom": [[6.184, 5.356, 15.076], [3.007, 5.486, 10.554], [2.245, 6.961, 6.043], [9.739, 0.756, 5.257], [1.694, 0.947, 11.15], [5.858, 10.426, 10.794], [4.377, 3.445, 6.825], [8.325, 4.834, 6.605], [2.793, 5.748, 6.972], [3.972, 4.904, 6.192], [1.731, 2.239, 8.895], [9.006, 8.667, 5.584], [7.652, 2.65, 12.521], [4.623, 8.934, 12.785], [6.05, 4.673, 8.833], [9.427, 0.509, 13.423], [5.438, 9.182, 6.661], [8.047, 7.608, 6.382], [8.058, 1.578, 7.028], [6.204, 2.779, 11.817], [3.884, 7.926, 10.487], [2.16, 9.079, 7.794], [0.265, 2.458, 6.833], [9.608, 6.411, 8.616], [4.755, 3.789, 8.385], [7.209, 4.166, 9.825], [3.358, 6.8, 12.785], [0.947, 10.028, 11.365], [3.973, 8.956, 5.986], [7.429, 5.723, 12.006], [6.451, 1.424, 6.905], [8.771, 3.553, 11.72], [3.665, 2.639, 10.82], [10.213, 9.863, 7.464], [7.455, 4.324, 15.236], [1.498, 4.833, 12.599], [1.187, 9.284, 5.386], [5.481, 5.997, 9.598], [4.618, 2.939, 12.081], [9.506, 5.06, 7.718], [9.304, 5.856, 10.129], [2.906, 5.327, 12.155], [5.422, 9.258, 8.304], [1.712, 4.614, 7.444], [3.032, 2.526, 6.711], [6.487, 8.022, 6.255], [5.645, 2.652, 6.193], [3.945, 6.5, 9.726], [9.346, 2.083, 6.167], [3.34, 6.514, 8.284], [2.411, 8.58, 6.258], [6.914, 4.845, 7.452], [7.952, 1.034, 12.683], [8.411, 7.38, 7.99], [0.53, 9.46, 9.917], [9.134, 10.282, 14.807], [2.694, 1.581, 10.038], [0.404, 7.352, 8.387], [8.251, 6.157, 5.668], [1.647, 2.975, 7.466], [6.047, 0.08, 6.102], [3.404, 8.27, 12.006], [5.942, 1.275, 8.438], [8.2, 4.896, 10.888], [10.173, 9.781, 5.843], [5.252, 0.064, 9.307], [8.738, 3.546, 5.684], [3.657, 0.444, 9.42], [0.667, 8.96, 8.408], [4.287, 4.484, 12.562], [1.994, 8.996, 12.063], [7.584, 3.267, 14.024], [2.268, 3.852, 15.112], [2.234, 4.188, 20.892], [9.231, 4.182, 20.898], [0.482, 0.047, 20.6], [0.487, 6.772, 21.993], [7.488, 7.71, 18.314], [5.767, 9.157, 18.679], [7.485, 5.297, 20.613], [9.175, -0.118, 16.816], [7.485, 0.048, 20.607], [5.736, 5.628, 22.424], [0.466, 2.768, 20.409], [3.983, 1.519, 21.993], [7.226, 8.675, 12.736], [2.232, 0.379, 22.41], [5.962, 10.357, 14.524], [5.731, 2.816, 22.377], [2.231, 8.886, 18.704], [2.242, 8.072, 22.356], [4.001, 8.021, 20.404], [0.478, 1.52, 21.992], [0.298, 3.833, 16.8], [3.992, 6.774, 21.992], [9.327, 6.666, 18.657], [9.238, 8.069, 22.37], [7.585, 5.944, 17.259], [2.238, 5.632, 22.416], [2.226, 2.818, 22.359], [5.737, 9.433, 20.888], [0.394, 7.93, 18.291], [9.234, 0.374, 22.418], [3.986, 0.048, 20.598], [5.742, 8.07, 22.368], [7.411, 2.362, 18.303], [5.876, 10.227, 16.435], [5.737, 4.183, 20.901], [0.752, 6.255, 17.176], [4.155, 2.365, 18.356], [5.682, 6.696, 18.553], [3.556, 2.283, 15.085], [5.728, 0.373, 22.416], [0.349, 1.066, 16.761], [3.673, 6.292, 17.138], [7.481, 1.52, 22.0], [2.343, 1.318, 18.243], [9.233, 9.433, 20.891], [0.508, 9.066, 16.667], [9.24, 5.626, 22.422], [3.991, 2.769, 20.412], [7.476, 8.84, 16.666], [3.989, 5.296, 20.608], [2.089, -0.131, 16.778], [9.183, 1.391, 18.532], [5.776, 1.361, 18.786], [5.719, 3.929, 18.784], [9.224, 2.817, 22.376], [7.479, 2.766, 20.415], [2.235, 9.438, 20.884], [9.238, 9.172, 18.658], [0.483, 5.294, 20.607], [4.118, 8.007, 18.272], [4.529, 1.314, 16.56], [0.418, 2.415, 18.254], [9.154, 3.965, 18.696], [2.218, 3.914, 18.702], [7.447, 0.969, 16.776], [2.233, 4.83, 16.907], [3.958, 9.218, 16.675], [0.481, 8.019, 20.407], [7.489, 6.774, 21.999], [5.603, 5.198, 17.22], [7.491, 8.018, 20.41], [4.315, 1.981, 13.322], [9.421, 5.272, 17.386], [10.147, 10.084, 12.297], [6.221, 10.044, 12.668], [4.096, 3.736, 16.766], [5.959, 6.806, 13.184], [8.927, 4.999, 15.396], [7.028, 3.555, 16.605], [10.244, 1.856, 13.581], [0.135, 3.9, 14.114], [2.375, 0.78, 15.082]]}, "notes_on_the_results": {"known_limit": "Where our DFT code holds a lanthanide's 4f shell in the core, it uses pslibrary's PAW files with an added f projector. That projector was set by agreement with VASP, so a repeat in VASP isn't wholly independent. "}, "run_times": ["melt and quench of 2 cells with the learned potential PET-MAD, 64 runs (155 atoms): 2,982 to 7,378 s each on 4 vCPUs (AMD EPYC, Intel Xeon).", "r²SCAN relaxation in our DFT code, 128 runs (155 atoms): 131 to 1,157 s each on 16 vCPUs (AMD EPYC, Intel Xeon).", "HSE06 single point in our DFT code, 4 runs (155 atoms): 582 to 663 s each on 16 vCPUs (AMD EPYC)."]}